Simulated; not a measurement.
{"formula": "Sr2SmBiO6", "space_group": "P2_1/c", "property": "effective masses", "method": {"name": "r²SCAN without spin–orbit coupling or phonons, as the bare bands' conductivity masses, averaged over each edge's carriers at 300 K", "program": "Our DFT code and BoltzTraP2 26.3.1"}, "notes": ["A carrier's mass is the harmonic mean over directions.", "The distance to the next band is the least at one k-point, among the states within 0.1 eV of the edge.", "Real 4f levels, which are left out, can lie within the gap, and then take the place of a band edge.", "Coordinates of k are in the reciprocal axes of the conventional cell.", "The remaining notes are on the crystal's structure and ground state.", "Sm is calculated as trivalent, with its 4f electrons held in the core, so their moment and levels are left out. Its PAW file is pslibrary's, regenerated with an added f projector that was set by agreement with VASP.", "Sm's empty 4f level may really lie below the conduction band, and narrow the gap.", "The gap in r²SCAN is usually too narrow, unless a real 4f level lies inside it.", "The ground state's values with spin–orbit coupling are our DFT code's without it, plus the changes that VASP finds in r²SCAN, since our DFT code can't add it with our PAW files that hold 4f electrons in the core."], "caution": "Some of these results are doubtful; see the notes after them.", "values": {"electron_mass_mₑ": 0.58, "electron_masses_by_direction_mₑ": {"at 11° from the normal to the ab plane": 0.53, "along b": 0.55, "at 11° from a": 0.67}, "electron_density_of_states_mass_mₑ": 0.57, "effective_density_of_conduction_states_at_300_K_per_cm3": 1.1e+19, "conduction_bottom_at": "Γ", "distance_to_the_next_conduction_band_eV": 0.26, "hole_mass_mₑ": 4.3, "hole_masses_by_direction_mₑ": {"along b": 3.5, "at 10° from the normal to the ab plane": 4.7, "at 10° from a": 4.9}, "hole_density_of_states_mass_mₑ": 8.8, "effective_density_of_valence_states_at_300_K_per_cm3": 6.5e+20, "valence_top_at": "zone-boundary point k = (0, 0.5, 0.5)", "distance_to_the_next_valence_band_eV": 0.0}, "structure": {"cell": {"a": 5.935, "b": 6.086, "c": 10.327, "beta": 124.85}, "sites": [["Sr", "4e", 0.2623, 0.0464, 0.7498], ["Sm", "2a", 0, 0, 0], ["Bi", "2d", 0.5, 0, 0.5], ["O", "4e", 0.164, 0.0374, 0.2624], ["O", "4e", 0.2655, 0.6944, 0.0502], ["O", "4e", 0.3648, 0.2161, 0.0548]], "relaxed_in": "r²SCAN", "starting_structure": "a calculated one from the Materials Project"}, "ground_state": {"method": "r²SCAN", "program": "our DFT code", "energy_above_hull_meV_per_atom": 0, "magnetic_order_without_4f_moments": "none"}, "notes_on_the_results": {"notes": ["Two bands meet at the valence top, to within 5 meV.", "The remaining notes are on the crystal's structure and ground state.", "Learned potentials relaxed some other structures of this formula and put them higher, and DFT didn't calculate them, so one may still be lower."], "on_the_method": {"known_error": "We have no test on bands as narrow as its holes', whose masses depend strongly on the functional, and whose real carriers often hop as small polarons."}}, "run_times": {"this_property": ["Our DFT code, r²SCAN single point with band energies, 5 runs (20 atoms, 36 k-points): from 13 s (bands at 63 k-points) to 38 s (bands at 320 k-points) on 16 vCPUs (Intel Xeon), summing to 2.3 min.", "BoltzTraP2, band interpolation and Boltzmann transport (20 atoms, 13 bands, 568 irreducible k-points): 10 s on 4 vCPUs (AMD EPYC).", "Together these used 37 vCPU-minutes."]}}